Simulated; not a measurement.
{"formula": "YScCu2Sn2", "space_group": "P3m1", "property": "electric field gradients and quadrupole couplings", "method": {"name": "r²SCAN", "program": "dft", "known_error": "In our tests on 74 crystals, 83 quadrupole couplings of various elements lay typically 10% from the measured ones, and within 25% four times in five, though small ones can be far off."}, "notes": ["The gradients are for atoms at rest. Vzz is the tensor's principal value of largest size. A coupling is the size of eQVzz/h, for the isotope's tabulated quadrupole moment Q (Stone, IAEA, INDC(NDS)-0833, 2021). A site's number counts its element's sites in the structure's order.", "Spin–orbit coupling is left out, which can move the gradients at and beside Sn. In our tests it moved some heavy elements' by next to nothing, and Bi's in Bi₂Se₃ by over half."], "caution": "Some of these results are doubtful; see the notes after them.", "values": {"sites": {"Y": {"Vzz_1e21_V_per_m2": -1.69, "asymmetry": 0.0}, "Sc": {"Vzz_1e21_V_per_m2": -0.86, "asymmetry": 0.0, "isotope": "45Sc", "quadrupole_coupling_size_MHz": 4.58, "highest_NQR_line_MHz": 0.982}, "Cu1": {"Vzz_1e21_V_per_m2": -0.52, "asymmetry": 0.0, "Vzz_axis": "along c (towards a neighbouring Sn)", "isotope": "63Cu", "quadrupole_coupling_size_MHz": 2.76, "highest_NQR_line_MHz": 1.38}, "Cu2": {"Vzz_1e21_V_per_m2": 0.82, "asymmetry": 0.0, "Vzz_axis": "along c", "isotope": "63Cu", "quadrupole_coupling_size_MHz": 4.36, "highest_NQR_line_MHz": 2.18}, "Sn1": {"Vzz_1e21_V_per_m2": 4.95, "asymmetry": 0.0}, "Sn2": {"Vzz_1e21_V_per_m2": 9.69, "asymmetry": 0.0}}}, "structure": {"cell": {"a": 4.441, "c": 7.124}, "sites": [["Y", "1a", 0, 0, 0], ["Sc", "1a", 0, 0, 0.4989], ["Cu", "1b", "1/3", "2/3", 0.3374], ["Cu", "1c", "2/3", "1/3", 0.8149], ["Sn", "1b", "1/3", "2/3", 0.7194], ["Sn", "1c", "2/3", "1/3", 0.2417]], "relaxed_in": "r²SCAN", "starting_structure": "a calculated one from the Open Quantum Materials Database"}, "ground_state": {"method": "r²SCAN", "program": "dft", "energy_above_hull_meV_per_atom": 18, "magnetic_order": "none"}, "notes_on_the_results": {"notes": ["By Löwdin's projections, Cu1's d orbitals hold 9.72 electrons, and dxy + dx²−y² − (dxz + dyz)/2 − dz² is −0.04, with z along the axis of Vzz; Cu2's d orbitals hold 9.73 electrons, and dxy + dx²−y² − (dxz + dyz)/2 − dz² is −0.05, with z along the axis of Vzz. These counts move charge from anions to cations, so they compare only between sites with like neighbours, and to about 0.03 electron. A positive imbalance makes Vzz more positive, but uneven p orbitals, which aren't counted, often outweigh it.", "At Y, Sc, Sn1 and Sn2, a coarser mesh of k-points may change the gradient by up to a quarter, or by 0.04 × 10²¹ V/m² where it is small."]}, "run_times": {"this_property": ["r²SCAN single point with electric field gradients (6 atoms, 3,600 k-points): 27 s on 16 vCPUs (AMD EPYC).", "r²SCAN single point with electric field gradients (6 atoms, 1,764 k-points): 39 s on 4 vCPUs (AMD EPYC).", "r²SCAN single point (6 atoms, 847 k-points): 24 s on 4 vCPUs (AMD EPYC).", "Together these used 11 vCPU-minutes."]}}